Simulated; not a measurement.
{"formula": "C17H17ClN2O3", "space_group": "P-1", "property": "point defect", "of": {"defect": "O vacancy", "site": ["O", "2i", 0.3586, 0.0965, 0.6526]}, "method": {"name": "r²SCAN+rVV10 supercell at one k-point, searched from several starting structures in PBEsol, corrected for its size, and set against HSE06's band edges", "program": "VASP 6.6.1, with our DFT code for the band edges and the permittivity, and pydefect 0.10.1 for the correction", "known_error": "Seven anion vacancies' levels were 0.6 eV from measured ones on average; formation energies were 0.5 eV off for Schottky and Frenkel pairs, nearly all in halides, and a like calculation of neutral oxygen vacancies was 0.8 eV off."}, "notes": ["Charges from +2 to −2 were calculated, in a supercell of 160 atoms whose images lie 10.7 Å apart. There, at one mean-value k-point, away from Γ, VASP relaxed 16 defect structures with PBEsol, and then, with r²SCAN+rVV10, the best at each charge that the defect held. A relaxation stops, often at its first step in the second functional, once it is predicted to gain under 4 meV more in the first or 8 meV in the second, and that gain is counted. One that runs out of steps may have up to 50 meV left. The size correction (after Kumagai and Oba) uses a static permittivity of 3.1 to 3.6 by axis. Of three sites it is on the one that is lowest at a charge of 0, by 0.61 and 2.77 eV in PBEsol. Its other charges were started only there, and on another site its levels may differ.", "The remaining notes are on the crystal's structure and ground state.", "In a crystal of molecules, the gap in r²SCAN+rVV10 was typically 35 to 45% narrower than by G₀W₀ in our tests."], "caution": "Some of these results are doubtful; see the notes after them.", "values": {"host_band_gap_eV": 3.48, "stable_charges": [0, -1, -2], "transition_levels": [{"charges": "0/-1", "above_valence_band_eV": 2.9, "below_conduction_band_eV": 0.58}, {"charges": "-1/-2", "above_valence_band_eV": 3.45, "below_conduction_band_eV": 0.03}], "formation_energy_with_fermi_level_at_valence_band_top_eV": {"0": -0.43, "-1": 2.46, "-2": 5.91}, "formation_energy_with_fermi_level_in_mid_gap_eV": -0.43, "growth_for_these_energies": {"chemical_potentials_from_elements_at_0_K_eV": {"O": -2.56}, "in_equilibrium_with": ["the phases into which the crystal would decompose, in its place", "elemental C", "solid CH₄ from the Materials Project", "solid H₂O from the Materials Project", "solid NH₃·H₂O"]}, "unpaired_electrons": {"0": 0, "-1": 1, "-2": 0}, "capture_of_a_carrier": {"charge_before": -1, "captures": "hole", "zero_phonon_line_eV": 2.9, "relaxation_energy_eV": 0.55, "mean_phonon_energy_meV": 127, "huang_rhys_factor": null, "classical_barrier_to_nonradiative_capture_eV": 2.51, "emission_peak_if_radiative_eV": 2.35, "emission_width_at_300_K_eV": 0.63}}, "structure": {"cell": {"a": 8.297, "b": 9.509, "c": 11.107, "alpha": 112.41, "beta": 97.36, "gamma": 106.4}, "sites": [["C", "2i", 0.0124, 0.4633, 0.2704], ["C", "2i", 0.1009, 0.9589, 0.3169], ["C", "2i", 0.0781, 0.1029, 0.6707], ["C", "2i", 0.1038, 0.5289, 0.8399], ["C", "2i", 0.1259, 0.2681, 0.6715], ["C", "2i", 0.1493, 0.6498, 0.9719], ["C", "2i", 0.1649, 0.3999, 0.8151], ["C", "2i", 0.1788, 0.8751, 0.6742], ["C", "2i", 0.1951, 0.0293, 0.665], ["C", "2i", 0.2527, 0.6448, 0.0776], ["C", "2i", 0.3127, 0.2299, 0.1803], ["C", "2i", 0.3006, 0.1063, 0.235], ["C", "2i", 0.2668, 0.3942, 0.922], ["C", "2i", 0.2786, 0.2976, 0.611], ["C", "2i", 0.311, 0.5158, 0.0527], ["C", "2i", 0.307, 0.4174, 0.5648], ["C", "2i", 0.3934, 0.2189, 0.6141], ["H", "2i", 0.0132, 0.2681, 0.6091], ["H", "2i", 0.0404, 0.3517, 0.2312], ["H", "2i", 0.0449, 0.533, 0.6456], ["H", "2i", 0.045, 0.8035, 0.661], ["H", "2i", 0.1001, 0.7486, 0.9914], ["H", "2i", 0.1368, 0.5654, 0.3114], ["H", "2i", 0.2083, 0.1826, 0.0887], ["H", "2i", 0.2378, 0.8042, 0.604], ["H", "2i", 0.3079, 0.3419, 0.2556], ["H", "2i", 0.2855, 0.7403, 0.179], ["H", "2i", 0.3148, 0.9961, 0.1647], ["H", "2i", 0.3139, 0.2943, 0.9033], ["H", "2i", 0.3976, 0.155, 0.3307], ["H", "2i", 0.4372, 0.2593, 0.155], ["H", "2i", 0.3915, 0.5101, 0.1343], ["H", "2i", 0.3867, 0.8263, 0.4136], ["H", "2i", 0.4094, 0.666, 0.4484], ["O", "2i", 0.1271, 0.0579, 0.2573], ["O", "2i", 0.2137, 0.9141, 0.3545], ["O", "2i", 0.3586, 0.0965, 0.6526], ["N", "2i", 0.3212, 0.5173, 0.5265], ["N", "2i", 0.4555, 0.755, 0.4183], ["Cl", "2i", 0.3004, 0.9232, 0.8412]], "relaxed_in": "r²SCAN+rVV10", "starting_structure": "a measured one from the Crystallography Open Database"}, "ground_state": {"method": "r²SCAN+rVV10", "program": "our DFT code", "energy_above_hull_meV_per_atom": 246, "magnetic_order": "none"}, "notes_on_the_results": {"notes": ["Its formation energy is below zero at every Fermi level, so either the crystal takes up this defect in bulk, or a competing phase that would limit it isn't listed.", "Aligned by the mean electrostatic potential, HSE06's valence-band top lies 0.40 eV below r²SCAN+rVV10's, and its conduction-band bottom 0.44 eV above r²SCAN+rVV10's, whose gap is 2.64 eV with the supercell's settings. Unless it is said below, a deep level stays put while those edges move, so its depth changes by that edge's shift.", "At a charge of 0, one H atom nearby moves 1.0 Å towards the site, and then has 1 C at 1.09 Å, while 4 other H atoms move 0.6 to 0.8 Å towards the site, and two C have formed a bond of 1.49 Å. At a charge of −1, with one unpaired electron and 48% of the atoms' spin on two C and one O, one H atom nearby moves 1.1 Å towards the site, and then has 1 C at 1.09 Å, while 5 other H atoms move 0.5 to 0.8 Å towards the site, and two C have formed a bond of 1.45 Å. At a charge of −2, one H atom nearby moves 1.4 Å towards the site, and then has 1 C at 1.09 Å, while 2 other H atoms move 0.8 to 1.0 Å towards the site, and two C have formed a bond of 1.49 Å.", "By these energies the crystal can't form from Cl₂, H₂, N₂ and O₂ at 1000 K and 1 bar (−1.20 eV for Cl, −0.71 eV for H, −1.03 eV for N and −1.10 eV for O), so, of the growths that its competing phases allow, the one that needs the least of those gases is taken, whether or not it is the best. These energies put the crystal 246 meV per atom above its competing phases of other formulas, so it is taken as level with them, which narrows the chemical potentials' range or fixes them.", "At a charge of −1 the defect can capture a hole from the valence-band top, which frees 2.90 eV. The atoms then move, by 2.8 amu^½ Å in mass-weighted distance, and give 0.55 eV to phonons, so the emission peaks at 2.35 eV. Of that relaxation, 0.09 eV is the correction for the cell's size, mostly for the ions' polarisation beyond it. The motion and its forces are only those within the cell. By the forces that set off that motion, the phonons' mean energy is 127 meV, and so the Huang–Rhys factor is 4.3. That makes the band 0.62 eV wide at half its height in the cold, and 0.63 eV at 300 K. The two states' parabolas cross 2.5 eV up, which is the classical barrier to capture without light. Any error in HSE06's gap passes into these energies. Stiff modes rule the phonons' mean energy, and far softer ones the atoms' motion, so that Huang–Rhys factor can't be trusted. The hole is taken from its band's edge, though by this method it first traps itself in this crystal, by perhaps 0.22 eV, which would lower the zero-phonon line by as much. In our tests in GaN, this method's emission peaks were 0.15 to 0.9 eV too low.", "That near the conduction-band bottom, and at so high a charge, (−1/−2) may not lie in the gap at all, given the error of the correction for the cell's size.", "With the Fermi level less than 1.02 eV below the conduction-band bottom its energy is below zero, so it would form until it had pushed the Fermi level back. No growth is in equilibrium with so unstable a crystal. Its own atoms' chemical potentials are on average 0.25 eV higher than those that are used, and one element's may be many times that, which would shift the formation energies, but not the levels.", "The size correction reaches 1.9 eV, so the energy at a charge of −2 is less sure. The level (−1/−2) lies inside r²SCAN's own conduction band, and would leave the gap if it moved with that edge to HSE06's. By this method, the last electron at a charge of −1 and −2 is bound hardly more deeply, if at all, than one that traps itself in the perfect crystal, which gains 0.84 eV with its self-interaction avoided. So it may belong or pass to the host, and those charges may not be stable. Only the nearest neighbours are listed, so longer bonds may be left out. HSE06 often makes so wide a gap too narrow, by a few tenths of an eV or, in the widest, by over 2 eV, so levels may lie further from one edge or both than is given, and one just inside the true gap may be missed. The edges' error also passes into the formation energies of charged states, and of those with a shallow or localised carrier.", "The remaining notes are on the crystal's structure and ground state.", "The crystal's relaxation moved far from the starting structure.", "Its volume ends 8% smaller than in the measured structure from which it began. The calculation leaves out thermal and zero-point expansion."]}, "run_times": {"this_property": ["Our DFT code, r²SCAN single point, 2 runs (80 atoms): 20 s (60 k-points) and 29 s (12 k-points) on 16 vCPUs.", "Our DFT code, r²SCAN single point with band energies, 3 runs (80 atoms): from 35 s (12 k-points, bands at 81 k-points) to 62 s (12 k-points, bands at 70 k-points) on 16 vCPUs, summing to 2.5 min.", "Our DFT code, HSE06 single point with band energies (80 atoms, 12 k-points, bands at 4 k-points): 6.3 min on 32 vCPUs (Intel Xeon).", "Our DFT code, r²SCAN DFPT Γ-point phonons, permittivity and Born charges with their ground state (80 atoms, 36 k-points, further k-points of its own for the field's response): 36 min on 16 vCPUs (Intel Xeon).", "pydefect, finite-size charge corrections, 14 runs: 2 to 3 s each on 4 vCPUs (AMD EPYC), summing to 31 s.", "Its runs, timed or not, include those on the perfect crystal, and any on an element, but not those behind its hull of competing phases."]}}